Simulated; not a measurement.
{"formula": "Zn2InTaN4", "space_group": "Pmn2_1", "property": "elastic stiffness", "method": {"name": "r²SCAN, from the stresses under strains of about 1% with the atoms relaxed, at 0 K", "program": "dft", "known_error": "In our tests of r²SCAN on semiconductors and insulators without moments, the bulk modulus was typically 6% from the measured one (167 crystals), and the shear modulus 4%, mostly too high (57)."}, "notes": ["The constants are the independent ones, in Voigt's notation, with x along a and y in the plane of a and b.", "The first three moduli are a polycrystal's, as Hill's means of Reuss's and Voigt's bounds, and they give the sound speeds and the Debye temperature. The hydrostatic bulk modulus is a single crystal's, in the limit of zero pressure. The minimum conductivity is Cahill's estimate of what vibrations alone would carry in the same solid fully disordered, at high temperature, and isn't the crystal's.", "An elastically stable crystal can still have unstable vibrations.", "The values leave out spin–orbit coupling.", "The remaining notes are on the crystal's structure and ground state.", "The gap in r²SCAN is typically 20 to 30% too narrow, by our tests."], "values": {"bulk_modulus_GPa": 157, "shear_modulus_GPa": 61.6, "young_modulus_GPa": 164, "poisson_ratio": 0.33, "elastically_stable": true, "elastic_constants_GPa": {"C11": 258, "C12": 123, "C13": 112, "C22": 233, "C23": 104, "C33": 248, "C44": 55.9, "C55": 57.4, "C66": 63.2}, "density_g_per_cm3": 7.56, "hydrostatic_bulk_modulus_GPa": 157, "bulk_modulus_bounds_GPa": [157, 158], "shear_modulus_bounds_GPa": [61.4, 61.9], "universal_anisotropy_index": 0.05, "bulk_over_shear_modulus": 2.55, "young_moduli_along_x_y_z_GPa": [177, 161, 185], "linear_compressibilities_along_x_y_z_per_TPa": [1.78, 2.35, 2.23], "longitudinal_sound_speed_km_per_s": 5.63, "transverse_sound_speed_km_per_s": 2.85, "mean_sound_speed_km_per_s": 3.2, "debye_temperature_K": 403, "minimum_lattice_thermal_conductivity_W_per_m_K": 1.1}, "structure": {"cell": {"a": 6.777, "b": 5.769, "c": 5.419}, "sites": [["Zn", "4b", 0.249, 0.1678, 0], ["In", "2a", 0, 0.3282, 0.4992], ["Ta", "2a", 0, 0.6768, 0.0015], ["N", "2a", 0, 0.3522, 0.8986], ["N", "2a", 0, 0.6815, 0.3596], ["N", "4b", 0.2342, 0.8355, 0.8777]], "relaxed_in": "r²SCAN", "starting_structure": "a calculated one from the Alexandria database"}, "ground_state": {"method": "r²SCAN", "program": "dft", "energy_above_hull_meV_per_atom": 0, "magnetic_order": "none"}, "run_times": {"this_property": ["r²SCAN relaxation in a fixed cell for the elastic constants, 7 runs (16 atoms, 96 k-points): from 10 s (2 steps) to 27 s (5 steps) on 16 vCPUs (AMD EPYC), summing to 2.4 min."]}}